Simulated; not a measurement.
{"formula": "RbPb2IO6", "space_group": "P2_1/c", "property": "orbital make-up of the electronic states", "method": {"name": "r²SCAN, with Löwdin's projections of the states", "program": "our DFT code", "known_error": "In our tests on 61 crystals, our DFT code and VASP agreed within 0.05 eV on a centre and 1 point on a share nine times in ten, but another choice of orbitals often changes a share by 10 to 60% of itself, and typically moves a centre by 0.1 eV, or by 0.3 for an early metal's d and 0.7 for a metal's p."}, "notes": ["Our DFT code projects the states on free atoms' orbitals, made orthogonal by Löwdin's method, and our own script averages over energy, so counts and shares are approximate.", "A shell's centre is the mean energy of the middle 80% of its filled states, over all its element's atoms, and its marks are the means around their 10% and 90% points. Its count includes its share of the bonds, so a formally empty shell has one too.", "What a shell has below the lowest energy that is counted, as in the 2s bands of N, O and F, is left out, so its count can be short.", "Energies are from the valence-band top, and states are counted down to −12 eV, or −17 for Rb 4p and Pb 6s. A shell may have gaps between its marks, so its centre is a mean and needn't be a level. Weight in a distant band can pull a mark far out, and the centre too.", "The shares of the highest filled and the lowest empty state are means over any states that are degenerate with them. Those within 0.3 eV can differ, since a flatter band nearby can outweigh that state.", "The rest of the states lies in shells that aren't named, such as most elements' outer s, or in no orbital, as between the atoms. Most metals' empty p shells aren't projected on, so their neighbours' counts and shares take in part of that weight.", "These states are calculated without spin–orbit coupling, which would split I 5p, Pb 6p and Rb 4p.", "The remaining notes are on the crystal's structure and ground state.", "The gap in r²SCAN is typically 20 to 30% too narrow, by our tests.", "With spin–orbit coupling a gap in r²SCAN is usually too narrow, so it needn't be nearer the real one than the gap without."], "values": {"filled_shells": {"Rb 4p": {"electrons_per_atom": 5.9, "centre_eV": -9.55, "lower_mark_eV": -9.7, "upper_mark_eV": -9.1}, "Pb 6s": {"electrons_per_atom": 1.8, "centre_eV": -5.59, "lower_mark_eV": -7.4, "upper_mark_eV": -0.5}, "Pb 6p": {"electrons_per_atom": 1.0, "centre_eV": -3.02, "lower_mark_eV": -6.8, "upper_mark_eV": -1.1}, "I 5p": {"electrons_per_atom": 1.4, "centre_eV": -6.07, "lower_mark_eV": -6.8, "upper_mark_eV": -5.5}, "O 2p": {"electrons_per_atom": 5.0, "centre_eV": -2.51, "lower_mark_eV": -6.3, "upper_mark_eV": -0.6}}, "shares_within_0.3_eV_of_the_valence_band_top_percent": {"O 2p": 78, "Pb 6s": 16, "Pb 6p": 4, "the rest": 3}, "shares_within_0.3_eV_of_the_conduction_band_bottom_percent": {"O 2p": 43, "Pb 6p": 25, "Pb 6s": 1, "the rest": 31}, "shares_of_the_highest_filled_state_percent": {"O 2p": 69, "Pb 6s": 23, "Pb 6p": 6, "the rest": 2}, "shares_of_the_lowest_empty_state_percent": {"O 2p": 41, "Pb 6p": 26, "the rest": 32}}, "structure": {"cell": {"a": 5.67, "b": 6.925, "c": 10.217, "beta": 123.16}, "sites": [["Rb", "2a", 0, 0, 0], ["Pb", "4e", 0.2202, 0.0361, 0.727], ["I", "2d", 0.5, 0, 0.5], ["O", "4e", 0.2053, 0.1374, 0.4986], ["O", "4e", 0.2355, 0.6949, 0.8818], ["O", "4e", 0.4128, 0.1222, 0.3134]], "relaxed_in": "r²SCAN", "starting_structure": "a calculated one from the Alexandria database"}, "ground_state": {"method": "r²SCAN", "program": "our DFT code", "energy_above_hull_meV_per_atom": 10, "magnetic_order": "none"}, "notes_on_the_results": {"notes": ["The highest energy at which Rb 4p holds most of the states is −9.24 eV, and the next band begins 1.75 eV above that."]}, "run_times": {"this_property": ["Our DFT code, r²SCAN single point with density of states (20 atoms, 60 k-points, 560-point k-mesh for the density of states): 58 s on 16 vCPUs (Intel Xeon)."]}}